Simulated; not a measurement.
{"formula": "Zn3TeO6", "space_group": "R3", "property": "spin–orbit splittings at the band edges", "method": {"name": "r²SCAN with spin–orbit coupling", "program": "dft", "known_error": "In our tests on 11 semiconductors with no atom heavier than tellurium, r²SCAN's split-off energies were typically 5% under the measured ones (in Carrier and Wei, arXiv:cond-mat/0403409), while its gaps are usually too narrow, and its spin splittings have had only one test against measurement (Sakano et al., arXiv:1205.3005)."}, "notes": ["The bands, and so the gap, were made self-consistent with spin–orbit coupling, with no atom moved.", "Coordinates of k are in the reciprocal axes of the conventional cell.", "The remaining notes are on the crystal's structure and ground state.", "The gap of an oxide of Zn, Cd, In or tetravalent Sn in r²SCAN is often half the real one."], "caution": "The crystal's structure or ground state is in some doubt; see the notes after the results.", "values": {"r²SCAN_gap_without_the_coupling_eV": 2.0, "r²SCAN_gap_with_the_coupling_eV": 2.0, "valence_top_at": "near k = (0, 0, 0.62)", "conduction_bottom_at": "Γ", "valence_spin_splitting_meV": 19, "conduction_spin_splitting_meV": 0, "conduction_spin_splitting_coefficient_α_eV_Å": "under 0.05"}, "structure": {"cell": {"a": 5.19, "c": 13.794}, "sites": [["Zn", "3a", 0, 0, 0], ["Zn", "3a", 0, 0, 0.2201], ["Zn", "3a", 0, 0, 0.4919], ["Te", "3a", 0, 0, 0.7068], ["O", "9b", 0.0321, 0.6994, 0.7786], ["O", "9b", 0.0452, 0.3708, 0.2844]], "relaxed_in": "r²SCAN", "starting_structure": "a calculated one from the Open Quantum Materials Database"}, "ground_state": {"method": "r²SCAN", "program": "dft", "energy_above_hull_meV_per_atom": 30, "magnetic_order": "none"}, "notes_on_the_results": {"notes": ["Without the coupling, neither edge is a threefold level that lies clear of the other bands, so no split-off energy is given.", "Spins at the valence edge: the band's two branches lie 19 meV apart, with their spins along [0 0 1]. The edge is a valley away from the k-points at which time reversal makes them meet, so it has no linear coefficient. Of such points the band comes nearest to the edge at Γ, 36 meV lower, near which its branches part by 2αk, with α of 0.06 eV Å along [0 0 1] and next to nothing across it.", "Spins at the conduction edge: the band's two branches lie within 1 meV of each other. Near Γ they have no splitting that is linear in k, or one with a coefficient under 0.05 eV Å. The fit gives about 0.008, which is too small to be resolved here.", "The remaining notes are on the crystal's structure and ground state.", "The crystal lies 30 meV per atom above another structure of this formula, one built by analogy with a form of Zn₂CoTeO₆, in space group C2/c.", "Another structure of this formula, a measured one (COD 2211529) in space group C2/c, lies 23 meV per atom below the crystal."]}, "run_times": {"this_property": ["r²SCAN+SOC single point with band energies (10 atoms, 98 k-points, with a search for the band edges over many further k-points): 39 s on 16 vCPUs (Intel Xeon)."]}}